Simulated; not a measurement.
{"formula": "HfTi2Pd4Sb4", "space_group": "I-42m", "property": "Mössbauer parameters", "of": {"nucleus": "121Sb"}, "method": {"name": "r²SCAN", "program": "dft", "known_error": "In our tests its isomer shifts missed 16 measured ones by 0.5 mm/s on average, and its quadrupole couplings missed 83 measured ones of various elements, three of them Sb's, by 10% in the median."}, "notes": ["The parameters are for atoms at rest. Velocities are for the γ ray of 37.13 keV. The coupling is eQVzz, for the ground level's tabulated quadrupole moment Q of −543 mb (Stone, IAEA, INDC(NDS)-0833, 2021). A site's number counts its element's sites in the structure's order.", "The isomer shift is against InSb, from the density at the nucleus by a straight line that is fitted to the measured shifts of 16 sites. In our tests that line put InSb itself at +0.47 mm/s, and not at zero. How well it ranks similar crystals hasn't been tested.", "Spin–orbit coupling is left out, which can move the gradients at and beside Hf and Sb. In our tests it moved some heavy elements' by next to nothing, and Bi's in Bi₂Se₃ by over half.", "Where the asymmetry is near 1, the signs and Vzz's axis say little."], "caution": "The crystal's structure or ground state is in some doubt; see the notes after the results.", "values": {"sites": {"Sb1": {"isomer_shift_mm_per_s": 1.69, "quadrupole_coupling_mm_per_s": 1.54, "Vzz_1e21_V_per_m2": -3.52, "asymmetry": 0.91, "Vzz_axis": "at right angles to c"}, "Sb2": {"isomer_shift_mm_per_s": 1.79, "quadrupole_coupling_mm_per_s": 3.29, "Vzz_1e21_V_per_m2": -7.5, "asymmetry": 0.71, "Vzz_axis": "at right angles to c"}}, "mean_isomer_shift_mm_per_s": 1.74}, "structure": {"cell": {"a": 6.233, "c": 12.271}, "sites": [["Hf", "2a", 0, 0, 0], ["Ti", "4d", 0, 0.5, 0.25], ["Pd", "8i", 0.2405, 0.2405, 0.1317], ["Sb", "4c", 0, 0.5, 0], ["Sb", "4e", 0, 0, 0.2608]], "relaxed_in": "r²SCAN", "starting_structure": "a calculated one from the Open Quantum Materials Database"}, "ground_state": {"method": "r²SCAN", "program": "dft", "energy_above_hull_meV_per_atom": 5, "magnetic_order": "none"}, "notes_on_the_results": {"notes": ["By Löwdin's projections, Sb1's valence shell holds 1.59 s and 3.77 p electrons, of which the p orbital along the axis of Vzz holds 1.27 electrons, and the two across it 1.25 each on average; Sb2's valence shell holds 1.58 s and 3.74 p electrons, of which the p orbital along the axis of Vzz holds 1.31 electrons, and the two across it 1.22 each on average. These counts move charge from anions to cations, so they compare only between sites with like neighbours, and to about 0.03 electron. In our tests an imbalance of under 0.2 electron followed the gradient poorly. In a few test crystals an s electron was worth about −19 mm/s of shift, and a p electron +1.", "The remaining notes are on the crystal's structure and ground state.", "Without spin–orbit coupling, a narrow gap in r²SCAN of a compound of Sb, Te, Hg or Tl can be too wide as well as too narrow."]}, "run_times": {"this_property": ["r²SCAN single point with electric field gradients (11 atoms, 144 k-points): 17 s on 4 vCPUs (AMD EPYC).", "r²SCAN single point (11 atoms, 144 k-points): 28 s on 4 vCPUs (AMD EPYC).", "Together these used 3.0 vCPU-minutes."]}}